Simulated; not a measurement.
{"formula": "Ce4CS3", "space_group": "P2/c", "property": "magnetic ground state among collinear orders", "method": {"name": "r²SCAN", "program": "dft", "known_error": "On compounds of Ce, Yb and the actinides in our tests, it told rightly whether a magnet has a net moment or is an antiferromagnet in 29 of 41, and gave moments to 30 of 43 that have no magnetic order. Its competing phases and elements may have used any of our builds. Put on one zero, their energies agreed within 0.13 meV per atom in nine of ten, but about one magnetic run in fifty ended in another state."}, "notes": ["The moments are spins alone, and a site's is that within a sphere whose radius is about 0.4 of its atom's shortest bond.", "A label such as Ce1 counts that element's sites, in the structure's order.", "r²SCAN leaves the 4f electron of trivalent Ce at the Fermi level, which can make an insulator a metal. A partly filled 4f shell has several states in r²SCAN, and a calculation can end in one that is up to 0.1 eV per atom above the lowest.", "r²SCAN can give a metal moments that are too large, or that the real one lacks, and can choose the wrong order.", "The moment on Ce is the spin alone, without the orbital moment, which opposes the spin and is usually larger."], "caution": "Some of these results are doubtful; see the notes after them.", "values": {"magnetic_order": "antiferromagnetic", "kind_of_order_is_decided_in_this_method": false, "net_moment_μB_per_formula_unit": 0.0, "site_moments_μB": {"Ce1": [0.9, -0.9], "Ce2": [0.93, -0.93], "C": [0.04, -0.04]}, "list_of_orders": [{"order": "spins opposed in none of the Ce1–Ce1 pairs at 3.58 Å, none of the Ce2–Ce2 pairs at 3.75 Å, all of the Ce1–Ce2 pairs at 3.78 Å, all at 3.81 Å, all of the Ce2–Ce2 pairs at 5.68 Å, none of the Ce1–Ce2 pairs at 5.71 Å and none of the Ce2–Ce2 pairs at 5.74 Å", "energy_meV_per_magnetic_atom": -6.5}, {"order": "spins opposed in all of the Ce1–Ce1 pairs at 3.58 Å, none of the Ce2–Ce2 pairs at 3.75 Å, none of the Ce1–Ce2 pairs at 3.78 Å, all at 3.81 Å, none of the Ce2–Ce2 pairs at 5.68 Å, none of the Ce1–Ce2 pairs at 5.71 Å and none of the Ce2–Ce2 pairs at 5.74 Å", "energy_meV_per_magnetic_atom": -6.1}, {"order": "spins opposed in none of the Ce1–Ce1 pairs at 3.58 Å, all of the Ce2–Ce2 pairs at 3.75 Å, all of the Ce1–Ce2 pairs at 3.78 Å, all at 3.81 Å, none of the Ce2–Ce2 pairs at 5.68 Å, all of the Ce1–Ce2 pairs at 5.71 Å and all of the Ce2–Ce2 pairs at 5.74 Å", "energy_meV_per_magnetic_atom": -5.1}, {"order": "the ground state's order (spins opposed in half of the Ce1–Ce1 pairs at 3.58 Å, all of the Ce2–Ce2 pairs at 3.75 Å, all of the Ce1–Ce2 pairs at 3.78 Å, half at 3.81 Å, none of the Ce2–Ce2 pairs at 5.68 Å, none of the Ce1–Ce2 pairs at 5.71 Å and none of the Ce2–Ce2 pairs at 5.74 Å)", "energy_meV_per_magnetic_atom": -5.1}, {"order": "parallel spins", "energy_meV_per_magnetic_atom": 0}, {"order": "spins opposed in none of the Ce1–Ce1 pairs at 3.58 Å, all of the Ce2–Ce2 pairs at 3.75 Å, none of the Ce1–Ce2 pairs at 3.78 Å, none at 3.81 Å, all of the Ce2–Ce2 pairs at 5.68 Å, all of the Ce1–Ce2 pairs at 5.71 Å and all of the Ce2–Ce2 pairs at 5.74 Å", "energy_meV_per_magnetic_atom": 1.3}]}, "structure": {"cell": {"a": 7.042, "b": 8.092, "c": 6.926, "beta": 109.46}, "sites": [["Ce", "4g", 0.2214, 0.1104, 0.0027], ["Ce", "4g", 0.2343, 0.3558, 0.481], ["C", "2e", 0, 0.1289, 0.25], ["S", "2e", 0, 0.6252, 0.25], ["S", "2f", 0.5, 0.3758, 0.25], ["S", "2f", 0.5, 0.8749, 0.25]], "relaxed_in": "r²SCAN", "starting_structure": "a calculated one from the Alexandria database"}, "ground_state": {"method": "r²SCAN", "program": "dft", "energy_above_hull_meV_per_atom": 0}, "notes_on_the_results": {"notes": ["By their coarse meshes of k-points, the list's energies can be several meV off.", "The magnetic order is undecided, since the lowest states are too close to rank with confidence. One of them has a net moment of 1.1 μB per formula unit, and the values are for another. Spins are opposed in half of the Ce1–Ce1 pairs at 3.58 Å and in all of the Ce2–Ce2 pairs at 3.75 Å. The pairs that S bridges at over 140° are Ce–S–Ce at 5.68 to 6.08 Å (173 to 176°), all parallel.", "This is the lowest state found from 55 collinear starts. The list's distances and energies, per Ce, are from rougher runs with fewer k-points, on the structure relaxed from parallel spins. With the full k-points, and relaxed only where that promised a gain, this state lies 4.8 meV per Ce below parallel spins. Relaxing this order promised next to no gain, so its structure is the one to which the parallel start relaxed. The order that is lowest in the list ends 0.5 meV per Ce above this one. The list leaves out further states, from −4.3 up."]}}